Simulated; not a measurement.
{"formula": "Gd2Au5Al10Si2", "space_group": "I4/mmm", "property": "magnetic ground state among collinear orders", "method": {"name": "r²SCAN", "program": "dft", "known_error": "On compounds whose moments are Gd's in our tests, it told rightly whether a magnet has a net moment or is an antiferromagnet in 74 of 88, and gave a net moment to 14 of the 68 antiferromagnets. Its competing phases and elements may have used one too. Put on one zero, their energies agreed within 0.13 meV per atom in nine of ten, but about one magnetic run in fifty ended in another state."}, "notes": ["The moments are spins alone, and a site's is that within a sphere whose radius is about 0.4 of its atom's shortest bond.", "The values with spin–orbit coupling rest on a further run, with no atom moved and the spins started along c. All the others leave it out.", "r²SCAN can choose the wrong magnetic order in a metal."], "caution": "Some of these results are doubtful; see the notes after them.", "structure": {"cell": {"a": 4.251, "c": 38.877}, "sites": [["Gd", "4e", 0, 0, 0.1104], ["Au", "2a", 0, 0, 0], ["Au", "4e", 0, 0, 0.2116], ["Au", "4e", 0, 0, 0.4249], ["Al", "4d", 0, 0.5, 0.25], ["Al", "8g", 0, 0.5, 0.0384], ["Al", "8g", 0, 0.5, 0.1746], ["Si", "4e", 0, 0, 0.3633]], "relaxed_in": "r²SCAN", "starting_structure": "a calculated one from the Open Quantum Materials Database"}, "values": {"magnetic_order": "antiferromagnetic", "kind_of_order_is_decided_in_this_method": false, "net_moment_μB_per_formula_unit": 0.0, "site_moments_μB": {"Gd": [7.14, -7.14]}, "with_spin_orbit": {"sizes_of_spin_moments_μB": {"Gd": 7.09}}, "without_it_on_the_same_k_points": {"sizes_of_spin_moments_μB": {"Gd": 7.12}}, "list_of_orders": [{"order": "the ground state's order (spins opposed in none of the Gd–Gd pairs at 4.25 Å, none at 8.58 Å and all at 11.27 Å)", "energy_meV_per_magnetic_atom": -4.2}, {"order": "parallel spins", "energy_meV_per_magnetic_atom": 0}, {"order": "spins opposed in none of the Gd–Gd pairs at 4.25 Å, all at 8.58 Å and all at 11.27 Å", "energy_meV_per_magnetic_atom": 1.3}, {"order": "spins opposed in none of the Gd–Gd pairs at 4.25 Å, all at 8.58 Å and none at 11.27 Å", "energy_meV_per_magnetic_atom": 5.3}, {"order": "spins opposed in all of the Gd–Gd pairs at 4.25 Å, none at 8.58 Å and half at 11.27 Å", "energy_meV_per_magnetic_atom": 8.9}]}, "ground_state": {"method": "r²SCAN", "program": "dft", "energy_above_hull_meV_per_atom": 17}, "notes_on_the_results": {"notes": ["By their coarse meshes of k-points, the list's energies can be several meV off.", "The magnetic order is undecided, since the lowest states are too close to rank with confidence. One of them has a net moment of 14.5 μB per formula unit, and the values are for another. Spins are parallel out to 10.48 Å, and opposed in all of the Gd–Gd pairs at 11.27 Å and in none at 12.02 Å. The spins form (001) layers 8.6 to 10.9 Å apart, two up and two down.", "This is the lowest state found from nine collinear starts. The list's distances and energies, per Gd, are from rougher runs with fewer k-points, on the structure relaxed from parallel spins. With the full k-points, and relaxed only where that promised a gain, this state lies 3.3 meV per Gd below parallel spins. Relaxing this order promised next to no gain, so its structure is the one to which the parallel start relaxed. The list leaves out further states, from +6.3 up."]}}